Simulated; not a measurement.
{"formula": "Sr8MgIn2", "space_group": "Immm", "property": "relaxed structure and formation energy", "method": {"name": "r²SCAN", "program": "dft", "known_error": "On alloys and other crystals with few anions or none in our tests, it missed measured formation enthalpies by 0.05 eV per atom and volumes by 1.5% on average. Its competing phases and elements may have used any of our builds. Put on one zero, their energies agreed within 0.13 meV per atom in nine of ten, but about one magnetic run in fifty ended in another state."}, "notes": ["A learned potential took the relaxation's first steps, and DFT finished it. No distortion of lower symmetry was looked for, except any that an order of spins or orbitals brings, so the crystal may be unstable against one.", "The hull is built from a list of measured and predicted phases of these elements, in the same method. Most of those were relaxed by a learned potential and then loosely by DFT, which in a few left the potential's cell as it was.", "The states at the Fermi level are averaged over about 0.1 eV.", "A label such as Sr1 counts that element's sites, in the structure's order.", "The formation energy is relative to fcc Sr (ferromagnetic in r²SCAN, unlike the real metal; the moments lower that metal by about 8 meV per Sr atom), hcp Mg and tetragonal In.", "Our list of phases has no other structure of this formula, so none was compared."], "caution": "Some of these results are doubtful; see the notes after them.", "values": {"formation_energy_eV_per_atom": -0.193, "energy_above_hull_meV_per_atom": 72, "cohesive_energy_eV_per_atom": 2.09, "band_gap_eV": 0.0, "states_at_fermi_level_per_eV_per_atom": 0.49, "unenhanced_sommerfeld_coefficient_mJ_per_K2_per_mol_of_atoms": 1.16, "density_g_per_cm3": 3.44, "volume_Å3_per_atom": 41.87, "magnetic_order": "ferromagnetic", "kind_of_order_is_decided_in_this_method": true, "net_moment_μB_per_formula_unit": 0.68, "dimensions_of_bonding": 3, "is_polar": false, "nearest_neighbours_Å": {"Sr–Sr": 3.46, "Sr–In": 3.59, "Sr–Mg": 3.68}, "neighbours": {"Sr1": "7 Sr (1 at 3.46, 2 at 3.89 and 4 at 3.92 Å) and 2 In at 3.67 Å", "Sr2": "2 Mg at 3.68 Å, 8 Sr (2 at 3.87, 2 at 3.89 and 4 at 4.05 Å) and 2 In at 3.94 Å", "Sr3": "3 In (2 at 3.59 and 1 at 3.66 Å), 1 Mg at 3.86 Å and 8 Sr at 3.87 to 4.19 Å", "Mg": "8 Sr (4 at 3.68 and 4 at 3.86 Å)", "In": "10 Sr at 3.59 to 3.94 Å"}, "lowest_mixture_of_other_formulas": [{"formula": "Sr28In11", "space_group": "Imm2", "share_of_atoms": 0.645, "formation_energy_eV_per_atom": -0.388, "structure_is_from": "the Materials Project"}, {"formula": "Sr", "share_of_atoms": 0.219}, {"formula": "SrMg2", "space_group": "P6_3/mmc", "share_of_atoms": 0.136, "formation_energy_eV_per_atom": -0.111, "structure_is_from": "the Materials Project"}], "energy_above_that_mixture_meV_per_atom": 72}, "structure": {"cell": {"a": 5.764, "b": 9.74, "c": 16.409}, "sites": [["Sr", "4g", 0, 0.3226, 0], ["Sr", "4i", 0, 0, 0.1395], ["Sr", "8l", 0, 0.2103, 0.3395], ["Mg", "2b", 0, 0.5, 0.5], ["In", "4j", 0.5, 0, 0.3029]], "relaxed_in": "r²SCAN", "before_relaxation": {"source": "a calculated one from the Alexandria database", "space_group": "Immm", "cell": {"a": 5.761, "b": 9.792, "c": 16.414}, "sites": [["Sr", "4g", 0, 0.3211, 0], ["Sr", "4i", 0, 0, 0.1388], ["Sr", "8l", 0, 0.2109, 0.3388], ["Mg", "2b", 0, 0.5, 0.5], ["In", "4j", 0.5, 0, 0.3041]]}}, "notes_on_the_results": {"notes": ["DFT often gives a metal weak moments that the real one lacks, so this one's may not be real."]}, "run_times": {"relaxation_and_ground_state": ["The learned potential PET-MAD, first guess at the structure, which DFT may not use (11 atoms): 15 s on 4 vCPUs (AMD EPYC).", "r²SCAN single point, 7 runs (11 atoms): from 15 s (80 k-points, light settings) to 48 s (80 k-points, spin-polarised, light settings) on 4 vCPUs, summing to 4.6 min.", "r²SCAN single point, 3 runs (spin-polarised, light settings): from 24 s (22 atoms, 40 k-points) to 32 s (11 atoms, 80 k-points) on 16 vCPUs (AMD EPYC), summing to 86 s.", "r²SCAN relaxation, 3 runs (11 atoms): from 17 s (225 k-points, 4 steps) to 49 s (96 k-points, spin-polarised, 6 steps) on 16 vCPUs (AMD EPYC), summing to 1.8 min.", "r²SCAN single point with band energies (11 atoms, 225 k-points, bands at 108 k-points, spin-polarised): 68 s on 16 vCPUs (AMD EPYC).", "Together these used 89 vCPU-minutes."]}}